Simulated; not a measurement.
{"formula": "Cs2CrCl5·4H2O", "space_group": "C2/c", "property": "Bader charges", "method": {"name": "r²SCAN+U (U = 1 eV on Cr), with Bader's analysis of the density", "program": "our DFT code", "known_error": "In our tests on over 100 crystals, our DFT code's and VASP's mean charges of an element differed by 0.01 e in the median, and by about 0.3 e at most, in perchlorates, where our DFT code's match a calculation with all the electrons."}, "notes": ["Sites are numbered by element in the order of the structure's list, and are given only where an element's atoms differ by 0.05 e or more.", "A Bader charge is not an oxidation state: in a salt it's usually smaller, and in an alloy it also counts how the atoms share the space.", "Our own script averages the atoms' charges, and gives any maximum of the density on a bond between two like atoms of a non-metal or metalloid to those atoms.", "The remaining notes are on the crystal's structure and ground state.", "In our tests on five chlorides and bromides, the gap in r²SCAN with a U was up to 1.5 eV too narrow.", "r²SCAN+U can choose the wrong magnetic order, or give one to a crystal that really has none."], "caution": "The crystal's structure or ground state is in some doubt; see the notes after the results.", "values": {"mean_charges_e": {"Cs": 0.88, "Cr": 1.87, "O": -1.23, "H": 0.63, "Cl": -0.74}, "charges_of_unlike_sites_e": {"Cl1": -0.77, "Cl2": -0.69, "Cl3": -0.79}, "mean_basin_volumes_Å3": {"Cs": 38.9, "Cr": 8.2, "O": 17.0, "H": 2.0, "Cl": 34.7}}, "structure": {"cell": {"a": 19.385, "b": 6.084, "c": 14.065, "beta": 118.74}, "sites": [["Cs", "8f", 0.2019, 0.4888, 0.3276], ["Cr", "4a", 0, 0, 0], ["O", "8f", 0.0305, 0.2891, 0.4648], ["O", "8f", 0.0644, 0.1521, 0.9423], ["H", "8f", 0.0139, 0.3265, 0.389], ["H", "8f", 0.0349, 0.233, 0.8741], ["H", "8f", 0.0853, 0.3417, 0.5073], ["H", "8f", 0.1055, 0.2554, 0.992], ["Cl", "4e", 0, 0.5115, 0.25], ["Cl", "8f", 0.1084, 0.0093, 0.6713], ["Cl", "8f", 0.1909, 0.4908, 0.0698]], "relaxed_in": "r²SCAN+U (U = 1 eV on Cr)", "starting_structure": "a measured one from the Crystallography Open Database"}, "ground_state": {"method": "r²SCAN+U", "program": "our DFT code", "energy_above_hull_meV_per_atom": 0, "magnetic_order": "ferromagnetic", "kind_of_order_is_decided_in_this_method": false}, "notes_on_the_results": {"notes": ["The basins leave out 6% of the cell, where the density is under 0.001 electrons per bohr³.", "The remaining notes are on the crystal's structure and ground state.", "The magnetic order is undecided, since the lowest states are too close to rank with confidence.", "The gap depends on the order: in r²SCAN+U and on the same k-points, another state, with opposed spins and no net moment, has a gap that is 0.08 eV wider."]}, "run_times": {"this_property": ["Our DFT code, r²SCAN+U single point with Bader charges (40 atoms, 60 k-points, spin-polarised): 31 s on 16 vCPUs (AMD EPYC)."]}}